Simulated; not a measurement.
{"formula": "AgPdInF6", "space_group": "P4_2nm", "property": "effective masses", "method": {"name": "r²SCAN without spin–orbit coupling or phonons, as the bare bands' conductivity masses, averaged over each edge's carriers at 300 K", "program": "The DFT code and BoltzTraP2 26.3.1"}, "notes": ["A carrier's mass is the harmonic mean over directions.", "The distance to the next band is the least at one k-point, among the states within 0.1 eV of the edge.", "The masses are averaged over magnetic domains.", "Spin–orbit coupling on its heavy atoms can change the masses markedly.", "The moments are held in their order, which a real crystal may have lost at 300 K. Another order, even of nearly the same energy, can halve or double a heavy mass.", "Values are capped at 50 mₑ. A heavier mass is only rough, and the interpolation's noise can make it far too light.", "The remaining notes are on the crystal's structure and ground state.", "r²SCAN can choose the wrong magnetic order, or give one to a crystal that really has none."], "caution": "Some of these results are doubtful; see the notes after them.", "structure": {"cell": {"a": 5.144, "c": 10.277}, "sites": [["Ag", "2a", 0, 0, 0], ["Pd", "2a", 0, 0, 0.331], ["In", "2a", 0, 0, 0.6668], ["F", "4c", 0.1777, 0.1777, 0.5052], ["F", "4c", 0.2021, 0.2021, 0.8112], ["F", "4c", 0.2142, 0.2142, 0.1801]], "relaxed_in": "r²SCAN", "starting_structure": "a calculated one from the Alexandria database"}, "values": {"electron_mass_mₑ": 26, "electron_masses_by_direction_mₑ": {"in the ab plane": 32, "along c": 19}, "electron_density_of_states_mass_mₑ": 12, "effective_density_of_conduction_states_at_300_K_per_cm3": 1.1e+21, "distance_to_the_next_conduction_band_of_its_spin_eV": 0.0, "hole_mass_mₑ": 9.8, "hole_masses_by_direction_mₑ": {"in the ab plane": 6.6, "along c": "over 50"}, "hole_density_of_states_mass_mₑ": 18, "effective_density_of_valence_states_at_300_K_per_cm3": 2e+21, "distance_to_the_next_valence_band_of_its_spin_eV": 0.0}, "ground_state": {"method": "r²SCAN", "program": "dft", "energy_above_hull_meV_per_atom": 41, "magnetic_order": "antiferromagnetic"}, "notes_on_the_results": {"notes": ["Holes: 6.59 mₑ in the ab plane and over 320 along c, with a harmonic mean of 9.78. Their density-of-states mass, with all bands and valleys, is 18.5 mₑ. At the edge's own wavevector, the next band of its spin lies 0.01 eV lower. Among the states within 0.1 eV of the edge, that vertical distance falls to zero.", "The gap of these bands, 1.33 eV, is well under HSE06's, 2.92, so their edges may be other states than the real ones, or have other shapes.", "The magnetic cell is twice as large as the crystal's primitive cell. That folds the bands, so the next band can be the same one, brought from another wavevector.", "The remaining notes are on the crystal's structure and ground state.", "Without a U, the gap in r²SCAN of a compound with moments on an open d shell can be several times too narrow."], "on_the_method": {"known_error": "We have no test on magnets or on bands as narrow as its electrons' and holes', whose masses depend strongly on the functional, and whose real carriers often hop as small polarons."}}, "run_times": {"this_property": ["r²SCAN single point with band energies, 7 runs (36 atoms, 72 k-points, spin-polarised): from 72 s (bands at 32 k-points) to 5.0 min (bands at 222 k-points) on 16 vCPUs (AMD EPYC), summing to 25 min.", "BoltzTraP2, band interpolation and Boltzmann transport (36 atoms, 24 bands, 469 irreducible k-points): 7 s on 4 vCPUs (AMD EPYC).", "Together these used 6.6 vCPU-hours."]}}